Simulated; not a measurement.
{"formula": "La2Ti3O9", "space_group": "C2/m", "property": "electric field gradients and quadrupole couplings", "method": {"name": "r²SCAN", "program": "dft", "known_error": "In our tests on 74 crystals, 83 quadrupole couplings of various elements lay typically 10% from the measured ones, and within 25% four times in five, though small ones can be far off."}, "notes": ["The gradients are for atoms at rest. Vzz is the tensor's principal value of largest size. A coupling is the size of eQVzz/h, for the isotope's tabulated quadrupole moment Q (Stone, IAEA, INDC(NDS)-0833, 2021). A site's number counts its element's sites in the structure's order.", "The remaining notes are on the crystal's structure and ground state.", "The gap in r²SCAN is typically 20 to 30% too narrow, by our tests."], "caution": "Some of these results are doubtful; see the notes after them.", "structure": {"cell": {"a": 16.408, "b": 5.463, "c": 9.528, "beta": 125}, "sites": [["La", "2a", 0, 0, 0], ["La", "2d", 0, 0.5, 0.5], ["La", "4i", 0.1683, 0, 0.5017], ["Ti", "4i", 0.0907, 0, 0.76], ["Ti", "4i", 0.2477, 0, 0.2323], ["Ti", "4i", 0.4182, 0, 0.7553], ["O", "2b", 0, 0.5, 0], ["O", "2c", 0, 0, 0.5], ["O", "4i", 0.1543, 0, 0.9972], ["O", "4i", 0.3293, 0, 0.5001], ["O", "8j", 0.0083, 0.242, 0.2669], ["O", "8j", 0.1591, 0.2511, 0.7263], ["O", "8j", 0.1665, 0.2397, 0.2588]], "relaxed_in": "r²SCAN", "starting_structure": "a calculated one from the Materials Project"}, "values": {"sites": {"La1": {"Vzz_1e21_V_per_m2": -10.3, "asymmetry": 0.02, "Vzz_axis": "towards a neighbouring O", "isotope": "139La", "quadrupole_coupling_size_MHz": 51.4, "highest_NQR_line_MHz": 11.0}, "La2": {"Vzz_1e21_V_per_m2": 5.56, "asymmetry": 0.43, "Vzz_axis": "at 85° to its shortest bond (to O)", "isotope": "139La", "quadrupole_coupling_size_MHz": 27.7, "highest_NQR_line_MHz": 5.82}, "La3": {"Vzz_1e21_V_per_m2": -3.36, "asymmetry": 0.0, "Vzz_axis": "at 32° to its shortest bond (to O)", "isotope": "139La", "quadrupole_coupling_size_MHz": 16.7, "highest_NQR_line_MHz": 3.59}, "Ti1": {"Vzz_1e21_V_per_m2": -2.59, "asymmetry": 0.51, "isotope": "49Ti", "quadrupole_coupling_size_MHz": 15.5, "highest_NQR_line_MHz": 3.23}, "Ti2": {"Vzz_1e21_V_per_m2": -2.86, "asymmetry": 0.87, "isotope": "49Ti", "quadrupole_coupling_size_MHz": 17.1, "highest_NQR_line_MHz": 3.37}, "Ti3": {"Vzz_1e21_V_per_m2": -0.96, "asymmetry": 0.94, "isotope": "49Ti", "quadrupole_coupling_size_MHz": 5.72, "highest_NQR_line_MHz": 1.11}, "O1": {"Vzz_1e21_V_per_m2": -2.81, "asymmetry": 0.63, "isotope": "17O", "quadrupole_coupling_size_MHz": 1.74, "highest_NQR_line_MHz": 0.489}, "O2": {"Vzz_1e21_V_per_m2": 2.23, "asymmetry": 0.41, "isotope": "17O", "quadrupole_coupling_size_MHz": 1.38, "highest_NQR_line_MHz": 0.402}, "O3": {"Vzz_1e21_V_per_m2": -1.49, "asymmetry": 0.48, "isotope": "17O", "quadrupole_coupling_size_MHz": 0.92, "highest_NQR_line_MHz": 0.265}, "O4": {"Vzz_1e21_V_per_m2": 1.73, "asymmetry": 0.2, "isotope": "17O", "quadrupole_coupling_size_MHz": 1.07, "highest_NQR_line_MHz": 0.319}, "O5": {"Vzz_1e21_V_per_m2": -2.26, "asymmetry": 0.3, "isotope": "17O", "quadrupole_coupling_size_MHz": 1.4, "highest_NQR_line_MHz": 0.413}, "O6": {"Vzz_1e21_V_per_m2": 1.67, "asymmetry": 0.62, "isotope": "17O", "quadrupole_coupling_size_MHz": 1.04, "highest_NQR_line_MHz": 0.292}, "O7": {"Vzz_1e21_V_per_m2": -2.39, "asymmetry": 0.36, "isotope": "17O", "quadrupole_coupling_size_MHz": 1.48, "highest_NQR_line_MHz": 0.433}}}, "ground_state": {"method": "r²SCAN", "program": "dft", "energy_above_hull_meV_per_atom": 31, "magnetic_order": "none"}, "notes_on_the_results": {"notes": ["Where the asymmetry is near 1, Vzz's sign and axis say little."]}, "run_times": {"this_property": ["r²SCAN single point with electric field gradients (28 atoms, 135 k-points): 15 s on 16 vCPUs (AMD EPYC)."]}}